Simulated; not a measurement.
{"property": "binding of a point defect to a dislocation", "host": "CdTe", "host_structure": "zinc-blende", "dislocation": "Frank partial of interstitial type", "burgers_vector": "1/3⟨111⟩, 3.79 Å long", "line": "⟨110⟩", "fault_plane": "{111}", "core": "Cd core", "form": "a bonding that the learned potential proposed", "defect": "interstitial Cl", "series": ["Interstitials at the Frank partial of interstitial type (Cd core) in CdTe, by defect", "Interstitial Cl at the dislocations of CdTe, by dislocation"], "definition": "The defect's energy in the perfect crystal less that at its best place found at the core, each over the same cell without it, so that a positive value means attraction. The defect is defined by the atoms added and removed, and may take any shape. The main value has the Fermi level 65% of the way up each method's own gap, which is about as near to the middle as the clean cores stay neutral in HSE06, and on each side the charge that HSE06 makes stable there, among those found. The cores' own bands keep their filling.", "cell": "A periodic cell of 624 atoms, 18.5 Å long along the line, has two straight dislocations of opposite sign, joined by a ribbon of extrinsic stacking fault. Each lies 24 Å from the nearest other, and the cell was strained to cancel its mean stress, except along the line. The two cores are chemically unlike, and can carry opposite charges, which shifts each one's electrostatic potential. One dislocation takes the defect.", "method": "Plane-wave PAW DFT in our DFT code, at 0 K, with no vibrations or spin–orbit coupling. Every run has a cutoff of 330 eV (the middle of its fade, and below the program's default for many elements), with our DFT code's larger frozen core for Cd and Te, and Gaussian smearing of 0.01 eV. r²SCAN relaxed the structures, at its own lattice. The values in HSE06 and a dielectric-dependent r²SCAN hybrid (13.3% exact exchange, which is 1/ε∞ in r²SCAN) are single points on those. Each supercell's energy follows our DFT code's search for lower electronic states, magnetic ones included. The reference is a perfect supercell of 576 atoms with the same length along the line. Forces are under 0.02 eV/Å, at the k-point (¼, ¼, ¼). Charged cells have Kumagai and Oba's correction, with r²SCAN's static permittivity (a mean of 10.7), and the two cells are aligned by the potential at the atoms farthest from the cores. A charge counts only where our own test finds its carriers bound to the defect, and not spread through the cell or along a core. A carrier that only a hybrid's own relaxation would trap is missed.", "search": "At the core the learned potential PET-MAD made 96 relaxations, from unlike hollows and other places and from random leaps. At each charge of the main search another learned potential relaxed 76 starts. DFT relaxed 31 structures: the lowest of those, and at other charges its own lowest and some with a bond opened. The perfect crystal was searched likewise, with 15 in DFT.", "known_errors": "This kind of calculation missed its small check against measurements. In Si, r²SCAN binds neutral O 44% and neutral B 90% more strongly than measured, and neutral Au 53% more weakly, though measurements average over sites. A weaker check of sites, mostly against images of nitride alloys, passed with 9 of 10: in eight cases in GaN, AlN and diamond (four from one experiment) r²SCAN puts the solute on the observed side of the core, as its size alone would, and in GaN it picks the dislocation that gathers more Al, but not the one that gathers more Mg. Binding energies in other hosts, and the charge levels, are unchecked. In 15 repeats, a cell with 1.8 times the atoms changed r²SCAN's binding by 0.025 eV (3%) on average, and by up to 0.08 eV (20%) for a charged dopant in GaAs. In 5, a longer line changed it by 0.016 eV (1%) on average. In 29 random cases, two searches from different seeds, one twice as wide and neither with exchanges of atoms, gave main values within 0.05 eV in 25. For a vacancy and an interstitial in SiC they differed by 0.6 and 0.7 eV (19 and 66%). In 6 cases the energy at some charge differed by over 0.1 eV, so the other charges and the levels are less sure. On 67 bindings in 14 semiconductors, r²SCAN in VASP differed by 0.024 eV (2%) on average, and at most by 0.18 eV (43%), for Cu in InP. That leaves out five in which VASP ended in another spin state, and those in which it gave no value. In 58 tests of r²SCAN, PBEsol and RPBE on small cells, these settings gave forces within 0.5% of those at 600 eV with the default cores.", "doubts": ["A charged defect's binding here includes the electrostatic potential of a charged line, which depends on the distance to the other core, and in a real crystal on its screening."], "charge": {"at_the_core": 1, "in_the_perfect_crystal": -1}, "binding_energy_eV": {"r²SCAN": 2.17, "HSE06": 2.33, "dielectric-dependent r²SCAN hybrid": 2.12}, "agreement": "All find attraction. They span 0.21 eV, or 10% of their mean size.", "by_charge": {"+3": {"r²SCAN at the core": "3 Cd at 2.61–2.93 Å, 0.0 μB, but not stable while the clean core is neutral, so the core itself may hold these carriers", "r²SCAN in the perfect crystal": "leaves holes in a band"}, "+2": {"r²SCAN at the core": "3 Cd at 2.57–2.90 Å, 1.0 μB, but not stable while the clean core is neutral, so the core itself may hold these carriers", "r²SCAN in the perfect crystal": "leaves holes in a band"}, "+1": {"r²SCAN at the core": "2 Cd at 2.52–2.63 Å, 0.0 μB", "r²SCAN in the perfect crystal": "3 Cd + 1 Te at 2.64–3.14 Å, 0.0 μB", "binding_eV": {"r²SCAN": 2.87, "HSE06": 2.88}}, "0": {"r²SCAN at the core": "3 Cd at 2.52–2.97 Å, 1.0 μB, and metastable, as freeing carriers to a band gains 0.17 eV", "r²SCAN in the perfect crystal": "2 Cd + 1 Te at 2.55–2.99 Å, 1.0 μB"}, "−1": {"r²SCAN at the core": "3 Cd at 2.54–3.03 Å, 0.0 μB, and metastable, as freeing carriers to a band gains 0.09 eV", "r²SCAN in the perfect crystal": "4 Cd at 2.73 Å, 0.0 μB"}, "−3": {"r²SCAN at the core": "changes the other dislocation's bonds, probably by passing carriers to it", "r²SCAN in the perfect crystal": "not calculated"}}, "charge_levels": {"about": "Transitions between the charges that count, in eV above the perfect crystal's valence edge, so with no shallow, hydrogen-like ones. HSE06 has only the charges that r²SCAN makes stable, or nearly so, in or near its gap, at the core or in the crystal. The core's are given only within the window in which the clean core stays neutral, as judged by the clean array's bands and by opening or forming a bond to trap two carriers, with like trials of one.", "r²SCAN": {"crystal's_gap": 1.17, "in_the_perfect_crystal": {"+1/−1": 0.41}, "window": [0.67, 1.15], "at_the_core": "none found", "binding_eV_with_the_Fermi_level_at_the_window's_ends": [2.35, 1.39]}, "HSE06": {"crystal's_gap": 1.52, "in_the_perfect_crystal": {"+1/−1": 0.71}, "window": [0.93, 1.49], "at_the_core": "none found", "binding_eV_with_the_Fermi_level_at_the_window's_ends": [2.44, 1.32]}}, "by_place": {"about": "r²SCAN's binding at each unlike place that it relaxed, with the charge −1 there and in the perfect crystal. It leaves out 5 where the defect didn't hold that charge or the other dislocation changed, which may be lower.", "columns": ["x from the core's middle (Å)", "y", "the clean site's volume (% over the crystal's)", "nearest atoms", "binding (eV)"], "rows": [[0.4, 0.8, -2.6, "3 Cd at 2.54–3.03 Å", 1.26], [0.3, 0.7, -0.7, "3 Cd at 2.73–2.82 Å", 1.18]]}, "structures_in_r²SCAN": {"about": "Of the main states. Atoms are given in Å from the guest, with z along the line, and at the core y normal to {111}. The crystal's nearest neighbours are 2.84 Å apart. An interstitial's clean site is the six nearest atoms of the clean cell. A Löwdin charge depends on its basis, and suits only a comparison of the two places.", "clean_core": {"period_ang": 4.64, "in_9.27_ang_of_line": {"rings_of_3_4_5_or_7_atoms": {"5": 2, "7": 4}, "atoms_without_their_four_usual_neighbours": {"Cd bonded to 1 Cd and 2 Te": 4}}, "shortest_and_longest_bonds_ang": {"Cd–Te": [2.79, 2.97], "Cd–Cd": [2.66, 2.66]}, "least_and_greatest_bond_angle_deg": [76, 154]}, "at_the_core": {"ang_from_the_core's_middle": 0.9, "side": "level with its middle", "clean_site's_Voronoi_volume_percent_over_the_crystal's": -3.4, "electron's_potential_energy_at_the_clean_site_over_the_far_atoms'_eV": 0.07, "nearest_atoms": "2 Cd at 2.52–2.63 Å", "host_atoms_that_moved_over_0.3_bonds": 2, "Lowdin_charge_e": -0.69, "moment_added_to_the_cell_muB": 0.0, "charge_correction_eV": 0.05, "atoms": ["Cl 0.00 0.00 0.00", "Cd -0.34 -2.48 -0.33", "Cd 0.77 0.39 2.48", "Cd -1.12 3.21 -0.28", "Te 0.36 3.11 2.12", "Cd 0.66 0.37 -3.74", "Cd -3.60 -1.21 -0.38", "Te -3.57 1.70 -0.30", "Te -2.18 -2.63 2.05", "Te 0.35 2.93 -2.68", "Te 3.46 -0.24 2.02", "Te -2.19 -2.55 -2.52", "Te 3.26 -0.20 -2.66", "Te 2.13 -3.70 -0.40", "Cd -0.22 -1.87 4.05", "Cd 4.57 0.72 -0.37", "Cd 3.46 -3.02 2.00"]}, "in_the_perfect_crystal": {"nearest_atoms": "4 Cd at 2.73 Å", "host_atoms_that_moved_over_0.3_bonds": 0, "Lowdin_charge_e": -0.7, "moment_added_to_the_cell_muB": 0.0, "charge_correction_eV": 0.06, "atoms": ["Cl 0.00 0.00 0.00", "Cd 1.29 -0.91 2.23", "Cd 1.29 -0.91 -2.23", "Cd 0.00 2.73 0.00", "Cd -2.57 -0.91 0.00", "Te -1.41 -2.00 2.44", "Te -1.41 -2.00 -2.44", "Te 1.41 2.00 2.44", "Te 1.41 2.00 -2.44", "Te 2.82 -2.00 0.00", "Te -2.83 2.00 0.00"]}}, "run_times": ["r²SCAN relaxation of the host alone in the dipole's cell, with a search for lower electronic states, in our DFT code (624 atoms): 90 s on one H100.", "a search of a defect's sites and shapes, with the learned potential PET-MAD, 2 runs (576 to 624 atoms): 287 to 586 s each on 16 vCPUs (AMD EPYC, AMD EPYC 9755).", "r²SCAN relaxation of the defect in the dipole's cell, with a search for lower electronic states, in our DFT code, 31 runs (625 atoms): 95 to 711 s each on one H100.", "relaxations with a learned potential, and not DFT, 12 runs (577 to 625 atoms): 11 to 33 s each on one shared H100.", "r²SCAN relaxation of the host after the guest has left, in the dipole's cell, with a search for lower electronic states, in our DFT code, 11 runs (624 atoms): 104 to 165 s each on one H100.", "HSE06 single point of the defect in the dipole's cell, with a search for lower electronic states, in our DFT code, 3 runs (625 atoms): 214 to 222 s each on one H100.", "HSE06 single point of the host alone in the dipole's cell, with a search for lower electronic states, in our DFT code (624 atoms): 216 s on one H100.", "r²SCAN relaxation of carriers that the clean core traps, in the dipole's cell, with a search for lower electronic states, in our DFT code, 7 runs (624 atoms): 167 to 563 s each on one H100.", "HSE06 single point of carriers that the clean core traps, in the dipole's cell, with a search for lower electronic states, in our DFT code, 2 runs (624 atoms): 215 to 216 s each on one H100.", "dielectric-dependent r²SCAN hybrid single point of the defect in the dipole's cell, with a search for lower electronic states, in our DFT code (625 atoms): 317 s on one H100.", "dielectric-dependent r²SCAN hybrid single point of the host alone in the dipole's cell, with a search for lower electronic states, in our DFT code (624 atoms): 301 s on one H100.", "r²SCAN relaxation of the host alone in the perfect supercell, with a search for lower electronic states, in our DFT code (576 atoms): 61 s on one H100.", "r²SCAN relaxation of the defect in the perfect supercell, with a search for lower electronic states, in our DFT code, 11 runs (577 atoms): 68 to 250 s each on one H200.", "r²SCAN relaxation of the defect in the perfect supercell, with a search for lower electronic states, in our DFT code, 4 runs (577 atoms): 84 to 143 s each on one H100.", "HSE06 single point of the defect in the perfect supercell, with a search for lower electronic states, in our DFT code (577 atoms): 137 s on one H200.", "HSE06 single point of the host alone in the perfect supercell, with a search for lower electronic states, in our DFT code (576 atoms): 135 s on one H200.", "HSE06 single point of the defect in the perfect supercell, with a search for lower electronic states, in our DFT code (577 atoms): 164 s on one H100.", "dielectric-dependent r²SCAN hybrid single point of the defect in the perfect supercell, with a search for lower electronic states, in our DFT code (577 atoms): 206 s on one H200.", "dielectric-dependent r²SCAN hybrid single point of the host alone in the perfect supercell, with a search for lower electronic states, in our DFT code (576 atoms): 201 s on one H200."]}